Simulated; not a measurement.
{"material": "Ru₂B₃ on diamond(111)", "family": "contacts to diamond", "design": {"semiconductor": "diamond", "face": "(111)", "contact": "Ru2B3", "termination": null}, "name": "Ru₂B₃ on diamond(111)", "semiconductor": "diamond", "semiconductor_face": "(111)", "contact": "Ru2B3", "contact_structure": "relaxed from COD 1510952", "contact_space_group": "P6_3/mmc", "spin": "none, so any magnetic order is left out", "terminating_element": null, "segregated_element": null, "method": "Periodic cells of alternating semiconductor and contact, each with two interfaces and its own orientation of the contact, which takes the strain. The learned potential PET-MAD chose each cell's endings and arrangement. Our DFT code then relaxed all but the semiconductor's middle in r²SCAN (PAW, 480 eV). A barrier joins r²SCAN's Fermi level to the bulk's HSE06 band edges through the electrostatic potential in that middle, with spin–orbit coupling in the valence edge. It and the interface energy are means of the cell's two interfaces. The interface energy is against the bulk semiconductor and the strained contact, whose strain energy is the learned potential's, at the chemical potentials given, which are in the middle of any range that is left free, and against the pure element for any added atoms. That with no reservoir has each cell at the potentials that favour it least, of those that the two crystals allow. A relaxation has settled once its forces are under 0.12 eV/Å and the next step promises under 0.03 eV, or once they are under 0.35 eV/Å and two steps have gained under 0.03 eV.", "check_against_measurements": {"summary": "This method failed its comparison with measurements on such contacts. Against published hole barriers of 38 contacts on bare or terminated diamond, it was 0.62 eV off (root mean square), and 0.31 eV too high on average. The difference between two contacts or terminations was 0.66 eV off, which ties with the 0.67 eV of predicting none. Compounds and interface energies are unchecked. That comparison came before terminated faces were made to keep their order, and a rerun of most of those cases was no better. The calculated gap is 5.30 eV, against a measured 5.47 (as quoted by Baumann and Nemanich, Journal of Applied Physics 83, 2072, 1998). So these values are this method's, and aren't known to be a real contact's.", "properties": {}}, "notes": ["with one cell, the barrier is that of the arrangement found, and another search could give a different one", "every interface is clean and at 0 K; the search lets the outer 3 to 4 Å of each crystal mix, which for a reactive metal can take up most or all of the contact, as that may be only 11 Å thick", "the search is short and can miss the lowest arrangement, and the barriers have no image lowering or band bending", "the k-mesh is shifted to leave out the zone's centre, so states at a band's very edge aren't sampled; a negative barrier means that the Fermi level lies in the band, and its size is rough", "VASP supplied the band edges' small steps from the k-mesh to the true extrema, and the spin–orbit shift"], "electron_barrier_eV": 4.54, "hole_barrier_eV": 0.75, "hse06_band_gap_eV": 5.3, "interface_energy_J_per_m2": 3.4, "interface_energy_with_no_reservoir_J_per_m2": 3.4, "values_are": "means over the cells", "cells_without_a_result": 0, "barrier_standard_error_eV": 0.14, "barrier_standard_error_is": "from the 0.14 eV by which such a contact's cells usually scatter", "chemical_potentials_against_the_elements_eV": {"C": 0.0, "Ru": -0.45, "B": -0.3}, "cells": [{"contact_face": "(0001)", "contact_strains_percent": [-0.1, -0.1], "area_angstrom2": 22.0, "formula": "C80B18Ru12", "electron_barrier_eV": 4.54, "hole_barrier_eV": 0.75, "interface_energy_J_per_m2": 3.4, "rough_electron_barriers_at_the_semiconductors_upper_and_lower_faces_from_the_field_in_its_middle_eV": [4.6, 4.48], "k_mesh": [6, 6, 1], "largest_force_eV_per_angstrom": 0.244, "relaxation_settled": true, "thickest_mixed_layer_angstrom": 0.0, "contact_atoms": 30, "contact_atoms_over_3.6_angstrom_from_the_semiconductors": 18, "structure_from_the_learned_potential": {"lattice_angstrom": [[5.035, 0.0, 0.0], [-2.518, 4.361, 0.0], [-1.682, 1.449, 34.228]], "species": ["B", "B", "B", "Ru", "Ru", "Ru", "B", "B", "B", "C", "C", "C", "C", "C", "C", "C", "C", "C", "C", "C", "C", "C", "C", "C", "C", "C", "C", "C", "C", "C", "C", "C", "C", "C", "C", "C", "C", "C", "C", "C", "C", "C", "C", "C", "C", "C", "C", "C", "C", "C", "C", "C", "C", "C", "C", "C", "C", "C", "C", "C", "C", "C", "C", "C", "C", "C", "C", "C", "C", "C", "C", "C", "C", "C", "C", "C", "C", "C", "C", "C", "C", "C", "C", "C", "C", "C", "C", "C", "C", "B", "B", "B", "Ru", "Ru", "Ru", "B", "B", "B", "Ru", "Ru", "Ru", "B", "B", "B", "B", "B", "B", "Ru", "Ru", "Ru"], "cartesian_positions_angstrom": [[-0.928, 4.353, -14.9], [1.729, 2.975, -14.9], [-0.793, 1.361, -14.9], [0.003, 2.894, -13.562], [2.52, 1.443, -13.549], [-2.514, 4.347, -13.417], [-1.225, 2.134, -12.086], [-0.062, 4.339, -12.088], [1.278, 2.225, -12.08], [-1.251, 2.177, -10.529], [1.262, 2.195, -10.52], [-0.013, 4.355, -10.533], [0.0, -0.002, -10.51], [3.779, 0.714, -10.044], [1.244, 0.725, -10.041], [2.522, 2.917, -10.038], [-0.002, 2.908, -9.993], [3.777, 0.725, -8.472], [-0.003, 2.904, -8.46], [1.254, 0.727, -8.47], [2.517, 2.91, -8.471], [2.518, 1.455, -7.968], [-1.259, 3.635, -7.956], [-0.001, 1.455, -7.96], [1.258, 3.636, -7.958], [-0.002, 1.448, -6.416], [-1.266, 3.631, -6.418], [2.517, 1.454, -6.422], [1.259, 3.631, -6.416], [1.255, 2.181, -5.908], [-1.262, 2.18, -5.9], [-0.004, -0.005, -5.906], [2.512, -0.005, -5.906], [3.771, 2.182, -4.362], [1.256, 2.18, -4.366], [2.514, 0.005, -4.361], [-0.003, 0.003, -4.362], [1.258, 0.727, -3.852], [-0.003, 2.909, -3.849], [3.773, 0.728, -3.847], [2.514, 2.908, -3.85], [1.259, 0.727, -2.313], [0.0, 2.907, -2.313], [3.777, 0.727, -2.313], [2.518, 2.907, -2.313], [2.518, 1.454, -1.799], [1.259, 3.634, -1.799], [0.0, 1.454, -1.799], [-1.259, 3.634, -1.799], [2.518, 1.454, -0.257], [1.259, 3.634, -0.257], [0.0, 1.454, -0.257], [-1.259, 3.634, -0.257], [-1.259, 2.18, 0.257], [-2.518, 4.361, 0.257], [1.259, 2.18, 0.257], [0.0, 4.361, 0.257], [-1.259, 2.18, 1.799], [-2.518, 4.361, 1.799], [1.259, 2.18, 1.799], [0.0, 4.361, 1.799], [0.0, 2.907, 2.313], [1.259, 0.727, 2.313], [2.518, 2.907, 2.313], [3.777, 0.727, 2.313], [0.003, 2.906, 3.854], [1.259, 0.728, 3.849], [2.517, 2.908, 3.847], [3.781, 0.724, 3.854], [1.263, 3.637, 4.364], [0.003, 1.453, 4.37], [2.522, 1.454, 4.36], [-1.258, 3.636, 4.36], [1.262, 3.633, 5.907], [-1.257, 3.637, 5.908], [2.524, 1.455, 5.906], [-0.001, 1.453, 5.914], [1.26, 2.176, 6.419], [2.512, 4.359, 6.423], [0.004, 4.362, 6.414], [-1.26, 2.18, 6.421], [-0.003, 4.356, 7.941], [1.273, 2.178, 7.985], [2.51, 4.346, 7.986], [3.768, 2.188, 7.984], [2.518, 2.906, 8.449], [1.258, 0.715, 8.474], [0.013, 2.91, 8.475], [3.765, 0.729, 8.483], [1.25, 0.677, 10.033], [0.059, 2.904, 10.034], [3.731, 0.769, 10.04], [2.522, 2.885, 11.368], [0.004, 1.436, 11.502], [0.0, 4.342, 11.513], [-1.727, 4.265, 12.848], [0.933, 2.889, 12.849], [3.314, 1.518, 12.849], [2.516, 2.89, 14.293], [-0.002, 4.343, 14.304], [-0.001, 1.437, 14.303], [3.358, 1.43, 15.691], [0.83, 2.891, 15.696], [-1.677, 4.35, 15.695], [2.512, 2.897, 16.487], [-0.006, 4.338, 16.484], [0.005, 1.437, 16.483], [3.355, 1.436, 17.886], [0.836, 2.889, 17.876], [-1.681, 4.343, 17.874]]}, "structure_relaxed_in_r2scan": {"lattice_angstrom": [[5.035, 0.0, 0.0], [-2.518, 4.361, 0.0], [-1.674, 1.456, 34.367]], "species": ["B", "B", "B", "Ru", "Ru", "Ru", "B", "B", "B", "C", "C", "C", "C", "C", "C", "C", "C", "C", "C", "C", "C", "C", "C", "C", "C", "C", "C", "C", "C", "C", "C", "C", "C", "C", "C", "C", "C", "C", "C", "C", "C", "C", "C", "C", "C", "C", "C", "C", "C", "C", "C", "C", "C", "C", "C", "C", "C", "C", "C", "C", "C", "C", "C", "C", "C", "C", "C", "C", "C", "C", "C", "C", "C", "C", "C", "C", "C", "C", "C", "C", "C", "C", "C", "C", "C", "C", "C", "C", "C", "B", "B", "B", "Ru", "Ru", "Ru", "B", "B", "B", "Ru", "Ru", "Ru", "B", "B", "B", "B", "B", "B", "Ru", "Ru", "Ru"], "cartesian_positions_angstrom": [[-0.904, 4.356, -14.988], [1.71, 2.962, -14.983], [-0.809, 1.393, -14.986], [-0.004, 2.902, -13.615], [2.518, 1.448, -13.593], [-2.52, 4.356, -13.484], [-1.233, 2.154, -12.108], [-0.031, 4.344, -12.107], [1.262, 2.209, -12.108], [-1.25, 2.178, -10.542], [1.257, 2.188, -10.542], [-0.006, 4.352, -10.54], [-0.0, -0.002, -10.516], [3.782, 0.72, -10.051], [1.25, 0.726, -10.053], [2.522, 2.914, -10.05], [0.001, 2.905, -10.009], [3.782, 0.726, -8.48], [0.002, 2.904, -8.476], [1.256, 0.728, -8.482], [2.521, 2.91, -8.48], [2.519, 1.452, -7.981], [-1.258, 3.637, -7.972], [0.002, 1.45, -7.966], [1.261, 3.635, -7.97], [0.002, 1.45, -6.422], [-1.258, 3.631, -6.427], [2.522, 1.452, -6.428], [1.265, 3.63, -6.426], [1.261, 2.177, -5.912], [-1.254, 2.179, -5.908], [0.003, -0.003, -5.912], [2.521, -0.005, -5.916], [3.776, 2.182, -4.364], [1.259, 2.18, -4.368], [2.52, -0.002, -4.371], [0.003, 0.002, -4.368], [1.264, 0.727, -3.856], [0.001, 2.908, -3.856], [3.776, 0.727, -3.856], [2.516, 2.909, -3.855], [1.259, 0.727, -2.313], [0.0, 2.907, -2.313], [3.777, 0.727, -2.313], [2.518, 2.907, -2.313], [2.518, 1.454, -1.799], [1.259, 3.634, -1.799], [0.0, 1.454, -1.799], [-1.259, 3.634, -1.799], [2.518, 1.454, -0.257], [1.259, 3.634, -0.257], [0.0, 1.454, -0.257], [-1.259, 3.634, -0.257], [-1.259, 2.18, 0.257], [-2.518, 4.361, 0.257], [1.259, 2.18, 0.257], [0.0, 4.361, 0.257], [-1.259, 2.18, 1.799], [-2.518, 4.361, 1.799], [1.259, 2.18, 1.799], [0.0, 4.361, 1.799], [0.0, 2.907, 2.313], [1.259, 0.727, 2.313], [2.518, 2.907, 2.313], [3.777, 0.727, 2.313], [0.001, 2.912, 3.858], [1.26, 0.729, 3.855], [2.519, 2.909, 3.856], [3.78, 0.73, 3.856], [1.262, 3.636, 4.368], [0.002, 1.457, 4.37], [2.519, 1.456, 4.367], [-1.261, 3.637, 4.368], [1.262, 3.632, 5.914], [-1.252, 3.636, 5.914], [2.524, 1.456, 5.913], [0.0, 1.455, 5.92], [1.264, 2.178, 6.424], [2.52, 4.36, 6.42], [0.007, 4.365, 6.421], [-1.257, 2.185, 6.427], [0.001, 4.36, 7.954], [1.268, 2.183, 7.996], [2.513, 4.354, 7.992], [3.772, 2.187, 7.997], [2.518, 2.909, 8.462], [1.261, 0.719, 8.481], [0.006, 2.913, 8.483], [3.767, 0.729, 8.486], [1.262, 0.698, 10.049], [0.032, 2.916, 10.049], [3.747, 0.755, 10.051], [2.52, 2.9, 11.423], [0.001, 1.451, 11.534], [0.003, 4.357, 11.556], [-1.71, 4.296, 12.923], [0.904, 2.903, 12.928], [3.327, 1.504, 12.928], [2.519, 2.903, 14.353], [-0.001, 4.358, 14.361], [0.006, 1.447, 14.356], [3.361, 1.444, 15.773], [0.836, 2.904, 15.771], [-1.674, 4.36, 15.768], [2.517, 2.909, 16.534], [-0.001, 4.354, 16.54], [0.008, 1.449, 16.537], [3.36, 1.451, 17.954], [0.838, 2.907, 17.952], [-1.673, 4.357, 17.947]]}}], "run_times": ["structure search with the learned potential PET-MAD (110 atoms): 1,068 s on 16 vCPUs (AMD EPYC).", "r²SCAN relaxation in our DFT code (110 atoms): 160 s on 16 vCPUs (AMD EPYC).", "r²SCAN single point in our DFT code (110 atoms): 252 s on 16 vCPUs (Intel Xeon)."]}